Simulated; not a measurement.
{"formula": "Sc3Co2Si4", "space_group": "C2/m", "property": "surface energy and work function", "of": {"face": "(0 0 1)", "terminations": ["Si, with Sc at 0.56 Å beneath it as cut", "Sc, with Co at 0.44 Å beneath it as cut"]}, "method": {"name": "r²SCAN on a slab", "program": "dft", "known_error": "In our r²SCAN tests, work functions were 0.2 eV too low on average and up to 0.7 (37 faces of 16 crystals), and five elements' mean surface energies within 21% of measurement; compounds' are untested."}, "notes": ["The slab has no spin, so any moment that Co would take up at the face is left out.", "The surface stress is rough: in our test on one face of a metal, it went from 0.8 to 1.9 N/m with the mesh and the thickness.", "The cut breaks 20.7 Sc–Si (2.74 to 2.89 Å), 10.4 Sc–Sc (3.49 Å) and 5.2 Co–Si (2.26 Å) bonds per nm², for the two new faces together.", "The slab's two sides differ, so its energy and stress are their means, and any pair of numbers is in the order of the terminations.", "The slab is bare and stoichiometric. A learned potential (PET-OMat) chose its cut and starting positions, from which r²SCAN relaxed it, with its middle held. A reconstruction may have been missed, and no other thickness was tried.", "The remaining notes are on the crystal's structure and ground state.", "r²SCAN puts the magnetic metals Cr, Fe and Co too low in energy beside many of their compounds, so one that has been made can seem unstable, most of all where that element is among its competing phases."], "structure": {"cell": {"a": 9.893, "b": 3.906, "c": 7.46, "beta": 107.41}, "sites": [["Sc", "2a", 0, 0, 0], ["Sc", "4i", 0.3782, 0, 0.3067], ["Co", "4i", 0.3109, 0, 0.6314], ["Si", "4i", 0.0937, 0, 0.4063], ["Si", "4i", 0.2828, 0, 0.9217]], "relaxed_in": "r²SCAN", "starting_structure": "a calculated one from the Alexandria database", "slab": {"atoms": 18, "thickness_A": 14.2, "surface_cell": {"a": 3.91, "b": 5.32, "gamma": 111.5}}}, "values": {"mean_surface_energy_J_per_m2": 1.51, "work_function_eV": [4.68, 3.28], "mean_tensile_surface_stress_averaged_over_directions_N_per_m": 1.8, "outer_atoms_move_out_from_slab_middle_A": [{"Si": 0.08}, {"Sc": -0.01}]}, "ground_state": {"method": "r²SCAN", "program": "dft", "energy_above_hull_meV_per_atom": 24, "magnetic_order": "none"}, "run_times": {"this_property": ["The learned potential PET-OMat, first guess at the structure, which DFT may not use (9 atoms): 6 s on 4 vCPUs (Intel Xeon).", "The learned potential PET-OMat, screening and relaxations of candidate slabs, 3 runs (at most 112 atoms): from 24 s (1 face) to 3.6 min (17 faces) on 16 vCPUs, summing to 4.5 min.", "r²SCAN relaxation in a fixed cell, 4 runs (cell with vacuum): from 35 s (18 atoms, 100 k-points, 5 steps) to 4.4 min (54 atoms, 30 k-points, 6 steps) on 16 vCPUs (Intel Xeon), summing to 7.4 min.", "r²SCAN single point, 8 runs: from 26 s (9 atoms, 1,568 k-points) to 1.9 min (54 atoms, 56 k-points, cell with vacuum) on 16 vCPUs (Intel Xeon), summing to 7.8 min.", "Together these used 5.3 vCPU-hours.", "These runs were for 4 cuts of its faces together."]}}